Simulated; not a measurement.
{"material": "amorphous HfAl₂O₅", "defect": "Ca in place of Al", "method": "These results are calculated by density functional theory, in the hybrid HSE06 unless a key names another functional. The film is modelled by 6 periodic cells, with no surface, which were chosen from 8 for a low energy and a wide gap. First the learned potential PET-MAD-S 1.6 quenched them from the melt at about 70 K/ps, with springs to keep hot anions from pairing. r²SCAN then aged each by keeping whichever of over 100 local disturbances lowered it, and r²SCAN+rVV10 relaxed it to zero stress. Plain r²SCAN then relaxed its atoms once more. Each site is a random Al atom of a cell. The film only relaxes about the defect, and isn't melted or annealed with it, so an impurity that was there during growth may be bonded otherwise. Our plane-wave PAW DFT code relaxed each charge at fixed volume and spin, first in r²SCAN (500 eV) from distorted starts and from the neighbouring charges' structures, and then in HSE06 (450 eV) from the best of those, at the k-point (¼, ¼, ¼), with Γ too for the band edges. Spin–orbit coupling and zero-point motion are left out. Charged cells have Kumagai and Oba's correction, and vertical levels that of Gake et al., both in our own code, with the film's dielectric constants from perturbation theory in r²SCAN, at Γ in one to three of its cells.", "known_error": "In our tests, mostly on vacancies, H and main-group guests in oxides and nitrides, a site's thermodynamic level in HSE06 moved by 0.05 eV in VASP at the same structures (root mean square), by 0.2 in a cell four times as large, and by 0.2 with 60% more starts, which moved a mean of six sites by 0.1. Most hardly moved, and a few by 1 eV or more. Those starts moved HSE06's vertical levels by 0.4 eV, and formation energies in both HSE06 and r²SCAN by 0.2, apart from two sites in Si₃N₄. Where we compared them, HSE06's gaps of such cells lay from about 1.5 eV under measured ones (SiO₂ and AlN) to about 1 over (Nb₂O₅), so whether a level near an edge is in a real film's gap isn't settled.", "check_against_measurements": "In HSE06, eleven vertical levels in amorphous oxides were 0.9 eV from measured absorption, photoemission and detrapping energies (root mean square), which misses our bar of 0.6, though an absorption also has the attraction that these leave out. The error in a change was 1.2 eV, against 2.1 for predicting none. HSE06's thermodynamic levels in two silicate glasses failed against redox potentials in melts: under 80% of pairs were in order, and changes were worse than predicting none. A melt compensates each charge and these cells don't, and the errors follow the defect's charge, by about 1 eV for each unit.", "definitions": "A level is the Fermi level at which two relaxed charges are equal in energy, whatever barrier lies between them. A vertical level keeps the atoms of its first charge, and has no attraction between electron and hole. Each method's edges are its own highest filled and lowest empty levels of the same cell with nothing added. They can be tail states, and they and the film's own traps can lie on the miscoordinated atoms that a fast quench leaves. U is the level at which a charge gains an electron less that at which it loses one. It is given only at sites where every carrier is on or beside the defect, and the spin on the Ca changes in both steps with no bond between anions made or broken, so its mean needn't be the difference of the mean levels. A carrier counts as spread if under about half of it lies in a sphere of 15 atoms' volume. So small a cell can't hold a shallow, hydrogen-like state. A state with no unpaired electron is spin-restricted. Each method has its own state of each charge, which is the lowest that it found, except that one with a spread carrier has to be 0.7 eV lower to count, and one with a carrier trapped elsewhere 0.5 eV. Charges that weren't tried can be lower, as the film itself can trap further carriers. A bond is any contact within 0.45 Å of the covalent radii's sum that no third atom bridges at over 80°. Formation energies have the Fermi level at the method's own valence edge, and exchange atoms with fcc Ca and fcc Al. They leave out what the glass itself gained, where undoing the defect shows a gain. If the Ca held all the change, its formal valence would be the charge plus 3. An atom's spin or share is that in its Voronoi cell.", "charges_tried": ["0", "−1"], "site": "6 of 6", "place_angstrom": [6.22, 3.87, 6.17], "bonds_of_the_Al_that_was_there_in_r2scan": "O at 1.74, O at 1.75, O at 1.76, O at 1.78 Å", "the_host_cells_atoms_by_number_of_bonds_in_r2scan": {"Al": {"4": 12, "5": 16}, "Hf": {"5": 1, "6": 6, "7": 6, "8": 1}, "O": {"2": 1, "3": 59, "4": 10}}, "structure_before_relaxing_made_from_the_r2scan_host": {"lattice_angstrom": [[10.791, 0.1, -0.042], [0.098, 10.955, 0.252], [-0.041, 0.252, 10.757]], "positions_angstrom": {"Al1": [6.26, 1.24, 0.0], "Al2": [2.2, 8.17, 2.0], "Al3": [8.25, 2.68, 8.55], "Al4": [1.73, 4.39, 8.65], "Al5": [5.03, 7.85, 1.93], "Al6": [8.32, 8.06, 10.44], "Al7": [5.21, 2.36, 2.54], "Al8": [2.79, 6.66, 9.93], "Al9": [5.79, 10.55, 2.61], "Al10": [7.37, 8.32, 4.0], "Al11": [9.44, 3.88, 0.47], "Al12": [7.8, 1.38, 5.52], "Al13": [8.97, 5.98, 2.09], "Al14": [10.79, 7.15, 8.44], "Al15": [3.87, 10.4, 11.01], "Al16": [1.21, 5.73, 1.28], "Al17": [8.58, 11.52, 2.58], "Al18": [5.78, 8.23, 9.68], "Al19": [8.44, 5.61, 4.8], "Al20": [10.71, 4.69, 6.47], "Al21": [3.26, 4.06, 3.18], "Al22": [4.01, 8.1, 4.74], "Al23": [6.09, 8.08, 6.47], "Al24": [4.8, 5.66, 8.22], "Al25": [1.66, 9.48, 9.8], "Al26": [0.92, 7.46, 5.62], "Al27": [5.47, 5.59, 3.84], "Hf28": [10.23, 8.89, 2.64], "Hf29": [9.37, 9.44, 5.95], "Hf30": [7.17, 10.64, 8.34], "Hf31": [10.33, 0.57, 7.71], "Hf32": [10.05, 2.88, 3.55], "Hf33": [2.32, 0.38, 2.7], "Hf34": [3.43, 1.25, 8.37], "Hf35": [2.83, 5.14, 5.9], "Hf36": [5.97, 4.76, 0.58], "Hf37": [10.67, 1.09, 0.13], "Hf38": [4.91, 0.54, 5.57], "Hf39": [1.71, 1.91, 5.59], "Hf40": [2.41, 3.09, 0.57], "Hf41": [7.77, 5.65, 8.47], "O42": [0.86, 5.72, 5.5], "O43": [2.72, 6.77, 0.94], "O44": [7.21, 1.45, 9.35], "O45": [5.57, 7.2, 4.8], "O46": [9.09, 5.53, 6.43], "O47": [10.81, 8.14, 6.98], "O48": [5.6, 0.9, 3.52], "O49": [2.68, 7.49, 5.71], "O50": [5.9, 4.79, 9.34], "O51": [7.29, 10.73, 6.12], "O52": [8.58, 4.13, 9.64], "O53": [1.34, 9.62, 2.91], "O54": [8.56, 1.6, 7.09], "O55": [5.67, 6.25, 2.12], "O56": [6.11, 2.66, 1.03], "O57": [10.48, 11.08, 5.95], "O58": [9.45, 4.78, 3.56], "O59": [13.15, 9.38, 0.61], "O60": [-0.23, 8.3, 4.61], "O61": [5.24, 0.49, 7.6], "O62": [3.12, 10.33, 9.27], "O63": [6.23, 6.52, 7.42], "O64": [3.43, 2.3, 2.33], "O65": [1.74, 5.21, 10.32], "O66": [4.63, 0.95, 10.21], "O67": [6.18, 8.89, 2.85], "O68": [10.48, 3.11, 5.49], "O69": [4.88, 9.38, 5.66], "O70": [2.99, 0.43, 4.6], "O71": [7.94, 4.74, 1.31], "O72": [0.72, 7.22, 2.28], "O73": [6.04, 8.93, 8.05], "O74": [3.65, 8.19, 3.02], "O75": [0.9, 1.64, 3.52], "O76": [6.84, 4.92, 4.86], "O77": [8.54, 1.55, 3.9], "O78": [2.66, 2.94, 9.29], "O79": [6.27, 2.23, 5.59], "O80": [9.27, 2.2, 1.54], "O81": [0.21, 5.32, 8.19], "O82": [8.55, 9.76, 3.69], "O83": [9.18, 7.19, 9.13], "O84": [7.08, 11.22, 1.61], "O85": [5.12, 3.91, 3.25], "O86": [10.29, 5.37, 1.04], "O87": [3.62, 1.88, 6.47], "O88": [7.38, 3.86, 7.48], "O89": [9.89, 10.69, 1.68], "O90": [5.02, 8.71, 0.38], "O91": [1.57, 3.71, 6.96], "O92": [3.66, 5.63, 4.08], "O93": [1.4, 7.78, 9.37], "O94": [8.26, 6.88, 3.54], "O95": [2.59, 3.49, 4.71], "O96": [9.1, 9.95, 7.92], "O97": [0.3, 10.55, 9.79], "O98": [7.71, 8.2, 5.74], "O99": [4.42, 7.06, 9.39], "O100": [9.05, 7.74, 1.29], "O101": [0.27, 3.23, 10.95], "O102": [1.8, 1.01, 0.75], "O103": [1.81, 4.34, 2.19], "O104": [6.94, 6.92, 10.24], "O105": [2.96, 5.63, 8.12], "O106": [7.37, 9.47, 10.03], "O107": [9.83, 1.94, 9.12], "O108": [1.49, 0.99, 7.46], "O109": [4.17, 10.64, 2.01], "O110": [4.07, 4.28, 0.65], "O111": [4.7, 4.6, 6.67], "Ca112": [6.22, 3.87, 6.17]}}, "gap_in_hse06_ev": 5.51, "gap_in_r2scan_ev": 4.44, "levels": [{"charges": "0/−1", "above_valence_edge_in_hse06_ev": 0.99, "below_conduction_edge_in_hse06_ev": 4.52, "above_valence_edge_in_r2scan_ev": 0.29, "notes_on_hse06": ["Here the spin changes on the atoms beside the Ca, and hardly on the Ca itself."]}], "vertical_levels": [{"from_charge": "0", "to_charge": "−1", "above_valence_edge_in_hse06_ev": 2.53, "below_conduction_edge_in_hse06_ev": 2.98}], "states_in_hse06": [{"charge": "0", "unpaired_electrons": 1, "carriers": "on or beside the defect", "lowest_of_the_charges_tried_at_fermi_levels": "below 0.99 eV", "formation_energy_in_r2scan_ev": 3.92, "bonds_of_the_added_Ca": "O at 2.12, O at 2.16, O at 2.17, O at 2.19, O at 2.59 Å", "atoms_with_most_spin": [{"atom": "O79", "spin": 0.79, "from_the_added_atom_angstrom": 2.2, "bonds": "Al at 1.88, Hf at 2.12, Ca at 2.19 Å"}, {"atom": "O48", "spin": 0.13, "from_the_added_atom_angstrom": 3.7, "bonds": "Al at 1.77, Al at 1.83, Hf at 2.18 Å"}], "other_minima": [{"uncorrected_energy_over_this_in_hse06_ev": -0.28, "unpaired_electrons": 1, "carriers": "some trapped elsewhere in the film"}, {"uncorrected_energy_over_this_in_hse06_ev": 0.13, "unpaired_electrons": 1, "carriers": "some trapped elsewhere in the film"}], "unpaired_electrons_tried_in_either_method": [1], "starts": {"HSE06": 4, "r²SCAN": 9}, "largest_force_ev_per_angstrom": 0.013, "relaxed_positions_of_atoms_that_moved_over_0.15_angstrom": {"Al12": [8.28, 0.91, 5.5], "Al19": [8.54, 5.74, 4.75], "Al21": [3.31, 4.14, 3.02], "Hf29": [9.31, 9.2, 6.18], "Hf35": [2.78, 5.23, 5.76], "Hf38": [4.83, 0.39, 5.55], "Hf39": [1.79, 2.03, 5.55], "O45": [5.45, 7.15, 4.88], "O50": [5.74, 4.76, 9.36], "O51": [7.51, 10.37, 6.24], "O52": [8.48, 4.06, 9.75], "O54": [8.43, 1.41, 7.21], "O57": [10.07, 11.06, 5.95], "O76": [6.98, 5.12, 4.57], "O79": [6.55, 1.64, 5.41], "O85": [5.13, 3.8, 3.53], "O88": [7.52, 3.78, 7.53], "O92": [3.64, 5.69, 3.92], "O94": [8.55, 7.06, 3.45], "O96": [9.22, 9.86, 8.13], "O98": [7.72, 7.99, 5.64], "O105": [2.84, 5.76, 8.23], "O110": [4.07, 4.31, 1.1], "O111": [4.45, 4.85, 6.68], "Ca112": [6.06, 3.7, 5.94]}}, {"charge": "−1", "unpaired_electrons": 0, "lowest_of_the_charges_tried_at_fermi_levels": "above 0.99 eV", "formation_energy_in_r2scan_ev": 4.21, "correction_included_in_hse06_ev": 0.06, "bonds_of_the_added_Ca": "O at 2.09, O at 2.14, O at 2.17, O at 2.19, O at 2.65 Å", "unpaired_electrons_tried_in_either_method": [0], "starts": {"HSE06": 1, "r²SCAN": 7}, "largest_force_ev_per_angstrom": 0.034, "relaxed_positions_of_atoms_that_moved_over_0.15_angstrom": {"Al12": [8.14, 1.02, 5.55], "Al19": [8.57, 5.75, 4.74], "Al21": [3.33, 4.12, 3.01], "Hf29": [9.3, 9.26, 6.16], "Hf35": [2.8, 5.25, 5.73], "Hf39": [1.82, 2.03, 5.55], "O45": [5.44, 7.15, 4.88], "O51": [7.48, 10.4, 6.26], "O52": [8.48, 4.07, 9.79], "O54": [8.46, 1.39, 7.28], "O57": [10.04, 11.1, 5.96], "O60": [-0.24, 8.43, 4.7], "O76": [7.0, 5.15, 4.54], "O79": [6.52, 1.72, 5.53], "O85": [5.14, 3.81, 3.49], "O88": [7.6, 3.8, 7.53], "O92": [3.64, 5.68, 3.89], "O94": [8.58, 7.07, 3.45], "O96": [9.22, 9.85, 8.12], "O98": [7.73, 8.01, 5.62], "O105": [2.86, 5.77, 8.23], "O110": [4.08, 4.31, 1.04], "O111": [4.46, 4.87, 6.67], "Ca112": [6.12, 3.72, 5.95]}}]}